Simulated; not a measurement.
{"formula": "LaAmZr2O7", "space_group": "Imma", "property": "effective masses", "method": {"name": "r²SCAN without spin–orbit coupling or phonons, as the bare bands' conductivity masses, averaged over each edge's carriers at 300 K", "program": "The DFT code and BoltzTraP2 26.3.1"}, "notes": ["A carrier's mass is the harmonic mean over directions.", "The distance to the next band is the least at one k-point, among the states within 0.1 eV of the edge.", "A density-of-states mass is that of one band with both spins which would hold as many carriers.", "The moments are held in their order, which a real crystal may have lost at 300 K. Another order, even of nearly the same energy, can halve or double a heavy mass.", "Values are capped at 50 mₑ. A heavier mass is only rough, and the interpolation's noise can make it far too light.", "In reality an actinide's 5f bands are much changed by spin–orbit coupling and by correlation, which are left out, so the figures for any edge that is made of them are only a rough guide.", "Coordinates of k are in the reciprocal axes of the conventional cell.", "The remaining notes are on the crystal's structure and ground state.", "Nearly all the compounds of Am from which the hull is built are copies of like elements' compounds, so a missing competing phase is likelier than usual.", "A partly filled 5f shell has several states in r²SCAN, and a calculation can end in one that is up to 0.1 eV per atom above the lowest, with another gap and another ranking of the magnetic orders. In our tests against measurement, r²SCAN bound trivalent americium too weakly, by about 0.8 eV for each Am atom, and tetravalent by 0.4. So it can make americium divalent where it really isn't.", "The ground state's moments on americium are the spins alone, without the orbital moments that spin–orbit coupling brings. In trivalent americium, the usual kind, the orbital moment cancels the spin, so americium may really have no moment.", "r²SCAN puts the filled 5f levels of americium too high and the empty ones too low, so the real gap may be much wider than r²SCAN's, as it was by 1.5 to 2 eV in our tests of three dioxides.", "With spin–orbit coupling a gap in r²SCAN is usually too narrow, so it needn't be nearer the real one than the gap without.", "r²SCAN can choose the wrong magnetic order, or give one to a crystal that really has none."], "caution": "Some of these results are doubtful; see the notes after them.", "values": {"electron_mass_mₑ": 21, "electron_masses_by_direction_mₑ": {"along b": 14, "along a": 21, "along c": 41}, "electron_density_of_states_mass_mₑ": 10, "effective_density_of_conduction_states_at_300_K_per_cm3": 8.2e+20, "conduction_bottom_at": "zone-boundary point k = (0.5, 0, 0.5)", "distance_to_the_next_conduction_band_of_its_spin_eV": 0.0, "distance_to_the_conduction_bottom_of_the_other_spin_eV": 1.45, "hole_mass_mₑ": 5.5, "hole_masses_by_direction_mₑ": {"along a": 2.0, "along c": "over 50", "along b": "over 50"}, "hole_density_of_states_mass_mₑ": 6.6, "effective_density_of_valence_states_at_300_K_per_cm3": 4.2e+20, "valence_top_at": "Γ", "distance_to_the_next_valence_band_of_its_spin_eV": 0.1, "distance_to_the_valence_top_of_the_other_spin_eV": 2.09}, "structure": {"cell": {"a": 7.59, "b": 7.594, "c": 10.741}, "sites": [["La", "4a", 0, 0, 0], ["Am", "4c", 0.25, 0.25, 0.25], ["Zr", "4b", 0, 0, 0.5], ["Zr", "4d", 0.25, 0.25, 0.75], ["O", "4e", 0, 0.25, 0.1307], ["O", "4e", 0, 0.25, 0.4158], ["O", "4e", 0, 0.25, 0.8328], ["O", "16j", 0.2081, 0.041, 0.6255]], "relaxed_in": "r²SCAN", "starting_structure": "a guess, made by putting other elements into another crystal's structure, with its cell estimated from like compounds, by learned potentials and a fit to DFT's volumes"}, "ground_state": {"method": "r²SCAN", "program": "dft", "energy_above_hull_meV_per_atom": 2, "magnetic_order": "ferromagnetic", "kind_of_order_is_decided_in_this_method": false}, "notes_on_the_results": {"notes": ["Holes, whose edge lies at Γ: 1.96 mₑ along a, 52 along c and 67 along b, with a harmonic mean of 5.51. Their density-of-states mass, that of one band with both spins which would hold as many carriers as all their valleys do, is 6.58 mₑ. At the edge's own wavevector, the next band of its spin lies 0.19 eV lower. Among the states within 0.1 eV of the edge, that vertical distance falls to about 0.10 eV. The other spin's edge lies about 2.09 eV lower.", "The gap of these bands, 0.72 eV, is well under HSE06's, 3.24, so their edges may be other states than the real ones, or have other shapes.", "The remaining notes are on the crystal's structure and ground state.", "The magnetic order is undecided, since the lowest states are too close to rank with confidence."], "on_the_method": {"known_error": "We have no test on magnets or on bands as narrow as its electrons' and holes', whose masses depend strongly on the functional, and whose real carriers often hop as small polarons."}}, "run_times": {"this_property": ["r²SCAN single point with band energies, 6 runs (22 atoms, 128 k-points, spin-polarised): from 47 s (bands at 1 k-point) to 2.6 min (bands at 320 k-points) on 16 vCPUs (Intel Xeon), summing to 10 min.", "BoltzTraP2, band interpolation and Boltzmann transport (22 atoms, 8 bands, 310 irreducible k-points): 6 s on 4 vCPUs (AMD EPYC).", "Together these used 2.7 vCPU-hours."]}}